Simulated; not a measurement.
{"formula": "Rb2MgZn3F12", "space_group": "R-3m", "property": "plasma frequency and Fermi velocity", "method": {"name": "r²SCAN", "program": "The DFT code and BoltzTraP2 26.3.1", "known_error": "In our tests on 28 metals, its plasma frequencies missed the measured ones by 13% in the median and were mostly too high, most of all in the magnets Fe and FeSn, at 1.7 and 2.6 times the measured."}, "notes": ["BoltzTraP2 interpolated the bands from 231 irreducible k-points. The sums over the Fermi surface are at 300 K, without spin–orbit coupling. The plasma frequency is Drude's, unscreened. All electrons are taken to have one mean free path λ, which isn't calculated. Correlations that make electrons heavier are left out.", "These are the figures of the magnetic order that is given, and can change much with that order.", "The remaining notes are on the crystal's structure and ground state.", "Without a U, r²SCAN can turn an insulating oxide or halide with moments into a metal.", "r²SCAN can give a metal moments that are too large, or that the real one lacks, and can choose the wrong order."], "structure": {"cell": {"a": 7.278, "c": 17.385}, "sites": [["Rb", "6c", 0, 0, 0.3724], ["Mg", "3a", 0, 0, 0], ["Zn", "9d", 0.5, 0, 0.5], ["F", "18h", 0.1306, 0.8694, 0.1893], ["F", "18h", 0.1329, 0.8671, 0.9405]], "relaxed_in": "r²SCAN", "starting_structure": "a calculated one from the Alexandria database"}, "values": {"plasma_frequency_eV": 1.25, "rms_fermi_velocity_1e5_m_per_s": 1.8, "resistivity_times_mean_free_path_1e-16_ohm_m2": 62.2, "lowest_plasma_frequency_eV": 0.84, "highest_plasma_frequency_eV": 1.41, "resistivity_times_mean_free_path_along_best_axis_1e-16_ohm_m2": 50.5, "resistivity_times_mean_free_path_along_worst_axis_1e-16_ohm_m2": 117, "spin_polarisation_of_current_percent": -100}, "ground_state": {"method": "r²SCAN", "program": "dft", "energy_above_hull_meV_per_atom": 14, "magnetic_order": "ferromagnetic"}, "notes_on_the_results": {"notes": ["The plasma frequency is 1.41 eV in the ab plane and 0.84 along c, with a root mean square of 1.25.", "The resistivity times λ is 50.5 × 10⁻¹⁶ Ω m² in the ab plane and 117 along c, with a harmonic mean of 62.2.", "The mean plasma frequency is 0.01 eV for the majority spin and 1.25 eV for the minority spin, which add in squares. In these sums the two spins have 0.00 and 0.27 states per eV and atom. With one relaxation time, the current's spin polarisation is 100%, in favour of the minority spin.", "The remaining notes are on the crystal's structure and ground state.", "The ground state's Fermi level lies about 0.5 eV below a gap of about 5.7 eV, with 2 holes between them for every 18 atoms."]}, "run_times": {"this_property": ["r²SCAN single point with band energies, 5 runs (18 atoms, 484 k-points, spin-polarised): from 35 s to 94 s (both of those: bands at 320 k-points) on 16 vCPUs, summing to 5.2 min.", "BoltzTraP2, band interpolation and Boltzmann transport, 3 runs (18 atoms, 8 bands): from 3 s (44 irreducible k-points) to 4 s (231 irreducible k-points) on 4 vCPUs (AMD EPYC), summing to 11 s.", "Together these used 84 vCPU-minutes."]}}